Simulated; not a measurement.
{"formula": "LaNi2Ir", "space_group": "R-3m", "property": "Bader charges", "method": {"name": "r²SCAN, with Bader's analysis of the density", "program": "our DFT code", "known_error": "In our tests on over 100 crystals, our DFT code's and VASP's mean charges of an element differed by 0.01 e in the median, and by about 0.3 e at most, in perchlorates, where our DFT code's match a calculation with all the electrons."}, "notes": ["A Bader charge is not an oxidation state: in a salt it's usually smaller, and in an alloy it also counts how the atoms share the space.", "Our own script averages the atoms' charges, and gives any maximum of the density on a bond between two like atoms of a non-metal or metalloid to those atoms.", "Electrons between the atoms, as in an electride, count as an atom's unless the density has a maximum there.", "The values leave out spin–orbit coupling."], "values": {"mean_charges_e": {"La": 1.57, "Ni": -0.27, "Ir": -1.03}, "mean_basin_volumes_Å3": {"La": 21.8, "Ni": 13.9, "Ir": 23.7}}, "structure": {"cell": {"a": 4.217, "c": 14.286}, "sites": [["La", "3a", 0, 0, 0], ["Ni", "6c", 0, 0, 0.1878], ["Ir", "3b", 0, 0, 0.5]], "relaxed_in": "r²SCAN", "starting_structure": "a calculated one from the Alexandria database"}, "ground_state": {"method": "r²SCAN", "program": "our DFT code", "energy_above_hull_meV_per_atom": 46, "magnetic_order": "none"}, "notes_on_the_results": {"notes": ["The remaining notes are on the crystal's structure and ground state.", "Spin–orbit coupling takes the ground state's density of states at the Fermi level from 0.34 to 0.44 per eV per atom."]}, "run_times": {"this_property": ["Our DFT code, r²SCAN single point with Bader charges (4 atoms, 3,125 k-points): 28 s on 4 vCPUs (AMD EPYC)."]}}